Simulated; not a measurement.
{"formula": "Cs2CuPu3O12", "space_group": "P-1", "property": "magnetic ordering temperature, exchange couplings and magnons", "method": {"name": "r²SCAN+U (U = 1 eV on Pu) fit to collinear orders' energies, with a classical Monte Carlo", "program": "The DFT code and UppASD 6.0.2", "known_error": "Our tests had too few crystals with such spins to give its error."}, "notes": ["These values belong to the calculated collinear order, which may well not be the real one, and another order would have others.", "The Curie–Weiss temperature is much rougher than an ordering temperature, and can have the wrong sign where couplings compete.", "With a U the couplings and magnons may still be too strong. Classical spins order too low, which can hide that in the temperature.", "An element's sites are numbered as they come in the structure.", "The remaining notes are on the crystal's structure and ground state.", "With spin–orbit coupling a gap in r²SCAN+U is usually too narrow, so it needn't be nearer the real one than the gap without.", "r²SCAN+U can choose the wrong magnetic order, or give one to a crystal that really has none.", "With a U, an order of the f orbitals can distort a crystal far more than it really does."], "caution": "The crystal's structure or ground state is in some doubt; see the notes after the results.", "structure": {"cell": {"a": 7.213, "b": 7.305, "c": 7.607, "alpha": 64.37, "beta": 64.57, "gamma": 64.85}, "sites": [["Cs", "2i", 0.3777, 0.3755, 0.3689], ["Cu", "1a", 0, 0, 0], ["Pu", "1b", 0, 0, 0.5], ["Pu", "1c", 0, 0.5, 0], ["Pu", "1d", 0.5, 0, 0], ["O", "2i", 0.0403, 0.7015, 0.0631], ["O", "2i", 0.0655, 0.6935, 0.6732], ["O", "2i", 0.0827, 0.067, 0.6524], ["O", "2i", 0.3012, 0.355, 0.9493], ["O", "2i", 0.3012, 0.9329, 0.9545], ["O", "2i", 0.3376, 0.9297, 0.3012]], "relaxed_in": "r²SCAN+U (U = 1 eV on Pu)", "starting_structure": "a calculated one from the Alexandria database"}, "values": {"curie_temperature_K": null}, "ground_state": {"method": "r²SCAN+U", "program": "dft", "energy_above_hull_meV_per_atom": 71, "magnetic_order": "ferromagnetic", "kind_of_order_is_decided_in_this_method": false}, "notes_on_the_results": {"notes": ["Because of the f moments of Pu, none of the figures below is given as a value.", "The couplings are from the energies of collinear orders, with the relaxed crystal held. 12 runs were made, in cells of up to 36 atoms, of which 3 are left out, for moments that changed their sizes or directions. The k-meshes have 32 to 64 points.", "They are fitted to E = −Σ J e·e over pairs of unit vectors, so a positive J favours parallel spins. There are 7 couplings, out to 6.1 Å, which take in those of longer bonds. They have as many terms as there are energies, so nothing tests the fit. The spins are Cu 1.0, Pu2 1.0, Pu3 2.0 and Pu1 1.0 μB, by the orders' net moments. Spin–orbit coupling is left out, and the functional describes the f moments of Pu badly, so what follows may be far from the truth. One of the orders lies 1.4 meV per spin below the calculated order.", "The chief couplings in meV, each with the first atom's number of such neighbours: Cu–Pu3 +2.1 (2 at 3.61 Å); Cu–Pu2 +26.8 (2 at 3.65 Å); Cu–Pu1 −1.2 (2 at 3.80 Å); Pu2–Pu3 +6.3 (2 at 3.89 Å), +4.8 (2 at 6.13 Å); Pu3–Pu1 +2.0 (2 at 3.96 Å); Pu2–Pu1 −2.3 (2 at 3.97 Å).", "All of one atom's couplings add up to: Cu +55.4, Pu2 +71.2, Pu3 +30.6, Pu1 −2.79 meV.", "Cooled in UppASD, the model ends in another collinear order, 1.4 meV per spin below this order. That gain is 6.7% of the cooled state's energy. In that state the Pu3–Pu1 pairs at 3.96 Å that are parallel in this order have a mean cosine of −1.00, and the Pu2–Pu1 pairs at 3.97 Å that are parallel in this order have a mean cosine of −1.00.", "In a classical Monte Carlo (UppASD) the cooled state orders at 75 K, against 231 K in mean field. That state isn't the collinear order that was calculated. The Curie–Weiss temperature is +119 K for these classical spins.", "With the same couplings, quantum spins that all had one S would have mean-field and Curie–Weiss temperatures (S + 1)/S times as large as these classical ones. But the model's moments differ in size, and if the real spins do too, no such factor holds.", "The remaining notes are on the crystal's structure and ground state.", "The crystal's relaxation began in space group R-3m with 18 atoms in the primitive cell, and didn't keep that symmetry.", "The ground state's moments on plutonium are the spins alone, without the orbital moments that spin–orbit coupling brings. The real moments on plutonium, and their order, may be quite different, or they may vanish.", "The magnetic order is undecided, since the lowest states are too close to rank with confidence.", "The crystal has moments on Cu, which has no U, and in our tests on such compounds the gap in r²SCAN+U was typically a third of HSE06's."]}, "run_times": {"this_property": ["r²SCAN+U single point, 12 runs (spin-polarised): from 39 s (18 atoms, 4×4×4 k-mesh) to 3.3 min (36 atoms, 32 k-points) on 16 vCPUs, summing to 20 min.", "UppASD, classical Heisenberg Monte Carlo temperature scan with the model's ground state (4 spins and 14 couplings per cell, supercells of some thousands of spins): 25 s on 16 vCPUs (AMD EPYC).", "Together these used 5.4 vCPU-hours."]}}